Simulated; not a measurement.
{"formula": "MoO3", "space_group": "P4/nmm", "property": "band gap under pressure", "method": {"name": "r²SCAN, from cells of slightly less and more volume with the shape and atoms relaxed, at 0 K", "program": "dft", "known_error": "In our tests of r²SCAN on nine mostly stiff crystals without moments, the gap's dE/d ln V was on average 1.0 eV from the measured one and its dE/dP 7 meV per GPa, though a soft crystal's error per GPa can be many times that."}, "caution": "Some of these results are doubtful; see the notes after them.", "structure": {"origin_choice": 2, "cell": {"a": 5.25, "c": 4.126}, "sites": [["Mo", "2c", 0.25, 0.25, 0.0866], ["O", "2c", 0.25, 0.25, 0.4979], ["O", "4d", 0, 0, 0]], "relaxed_in": "r²SCAN", "starting_structure": "a calculated one from the Alexandria database"}, "values": {"gap_slope_with_pressure_meV_per_GPa": 5.9, "gap_slope_with_log_volume_eV": -0.47, "least_direct_gap_slope_with_log_volume_eV": -0.47, "hydrostatic_bulk_modulus_GPa": 79.5}, "ground_state": {"method": "r²SCAN", "program": "dft", "energy_above_hull_meV_per_atom": 29, "band_gap_eV": 0.12, "magnetic_order": "none"}, "notes_on_the_results": {"notes": ["With 1% less and more volume (steps of 0.01 in ln V), and the shape and atoms relaxed, the pressure changes by +0.87 and −0.72 GPa, which is a bulk modulus of 79.5 GPa. Each 1% of volume changes a by 0.07% and c by 0.87%.", "The r²SCAN gap changes by +5 meV when squeezed and by −4 meV when stretched, so dE/d ln V is −0.47 eV and dE/dP is 5.9 meV per GPa.", "The gap stays direct, so the least direct gap has nearly the same slope.", "A slope of under 1 eV in the volume is within the method's error, so even its sign is unsure.", "The remaining notes are on the crystal's structure and ground state.", "The crystal lies 29 meV per atom above another structure of this formula, one from the Materials Project in space group P2_1/c.", "In r²SCAN, a gap as narrow as this crystal's is often half the real one, or less."]}, "run_times": {"this_property": ["r²SCAN relaxation in a fixed cell, 7 runs (8 atoms, 300 k-points): from 6 s (1 step) to 16 s (4 steps) on 4 vCPUs (AMD EPYC), summing to 80 s.", "r²SCAN single point with band energies, 3 runs (8 atoms, 180 k-points, bands at 118 k-points): 8 to 15 s each on 4 vCPUs (AMD EPYC), summing to 36 s.", "Together these used 7.7 vCPU-minutes."]}}